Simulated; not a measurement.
{"formula": "SnGe3Br8", "space_group": "R-3m", "property": "refractive index and optical absorption", "method": {"name": "r²SCAN+rVV10 by independent particles, moved to HSE06's gap, without excitons, local fields, phonons or spin–orbit coupling", "program": "dft", "known_error": "In our tests on 54 crystals with direct gaps over 1.2 eV, it missed the refractive index measured below the gap by 3% on average, while Abbe numbers were about a quarter too high, and absorption near the edge was often only half the measured."}, "notes": ["Local fields would lower the index and the absorption most for light polarised perpendicular to its layers. In our tests on four layered semiconductors, that index less the one within the layers was 0.2 to 0.6 too high, so a large birefringence may be half the real one, and a small one many times too small or of the wrong sign.", "The onsets share the error of HSE06's gap. In our tests on 31 oxides and halides of Zn, Cd, Ga, In, Ge, Sn or Sb, HSE06's gap was nearly always narrower than the measured one, by 0.55 eV on average.", "Coordinates of k are in the reciprocal axes of the conventional cell.", "The remaining notes are on the crystal's structure and ground state.", "The gap of a halide in r²SCAN+rVV10 is typically 25 to 35% too narrow, by our tests."], "values": {"refractive_index_at_long_wavelengths": 2.39, "electronic_permittivity": 5.72, "refractive_index_at_589_nm": 2.55, "refractive_index_at_589_nm_by_polarisation": {"across c": 2.58, "along c": 2.48}, "birefringence_at_long_wavelengths": 0.089, "birefringence_at_589_nm": 0.105, "abbe_number": 11, "onset_of_direct_absorption_at_1_per_μm_eV": 3.07, "onset_above_band_gap_eV": 0.43, "onset_of_direct_absorption_at_10_per_μm_eV": 3.78, "direct_absorption_at_589_nm_per_μm": 0, "efficiency_of_an_ideal_solar_cell_0.5_μm_thick_by_direct_absorption_percent": 4.5}, "structure": {"cell": {"a": 8.143, "c": 19.095}, "sites": [["Sn", "3a", 0, 0, 0], ["Ge", "9e", 0.5, 0, 0], ["Br", "6c", 0, 0, 0.25], ["Br", "18h", 0.1585, 0.8415, 0.581]], "relaxed_in": "r²SCAN+rVV10", "starting_structure": "a calculated one from the Alexandria database"}, "ground_state": {"method": "r²SCAN+rVV10", "program": "dft", "energy_above_hull_meV_per_atom": 32, "magnetic_order": "none"}, "notes_on_the_results": {"notes": ["Every transition is moved up by 0.51 eV, which makes the least direct gap 2.76 eV, as in HSE06. The band gap in HSE06 is 2.64 eV, and without phonons nothing is absorbed between the two.", "The transition across r²SCAN+rVV10's least direct gap, at the zone-boundary point k = (0, 0, 1.5), is weak: its Kane energy 2|p|²/m is 0.57 eV, as a mean over polarisations (0.00 across c and 1.7 along c). The first transition at that point whose mean Kane energy is 1 eV or more lies 1.40 eV higher.", "Direct absorption that is under 1 per μm, but can still matter in a thick piece, begins at the least direct gap of 2.76 eV.", "Some polarisation reaches 1 per μm at 2.80 eV, and at 3.28 eV all of them do, a spread of 0.48 eV. By axis, it is first reached at 3.28 eV across c and 2.80 eV along c.", "Up to 10 eV, the mean ε₂, smoothed by 0.1 eV, has a peak of 12 at 4.9 eV.", "Sunlight (AM1.5G) offers 4.6 mA/cm² above the band gap of 2.64 eV, of which a film 500 nm thick on a mirror, with no reflection at its front, absorbs 2.1 by direct transitions. With only the radiative loss of a perfect absorber with that gap, a film's efficiency would be 4.5%.", "The remaining notes are on the crystal's structure and ground state.", "The crystal's relaxation began in space group C2/m with 12 atoms in the primitive cell, and ended within 0.03 Å of the higher symmetry of space group R-3m."]}, "run_times": {"this_property": ["HSE06 single point with band energies (12 atoms, 3×3×3 k-mesh, bands at 5 k-points): 17 s on 16 vCPUs (Intel Xeon).", "r²SCAN+rVV10 single point with independent-particle optics (12 atoms, 4×4×4 k-mesh, 121 bands, k·p interpolation between the k-points): 39 s on 4 vCPUs (Intel Xeon).", "r²SCAN+rVV10 single point with independent-particle optics (12 atoms, 4×4×4 k-mesh, 1 k-point for the optics, 24 empty bands): 23 s on 4 vCPUs (Intel Xeon).", "Together these used 8.7 vCPU-minutes."]}}